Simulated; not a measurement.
{"formula": "La4Bi2O9", "space_group": "P1", "property": "electronic permittivity and Born charges", "method": {"name": "HSE06 perturbation theory, with the ions held, on the structure from r²SCAN", "program": "dft", "known_error": "In our tests of HSE06 on 19 crystals without moments, the electronic permittivity was typically 2% from the measured one, and at worst 35% too low."}, "notes": ["Those differ slightly, which adds to the error of any difference between the runs, and can by itself fail a check.", "The indices and the reflectance, at normal incidence, hold well below the gap and above the vibrations, and the polarisability is by Clausius and Mossotti's relation. A single permittivity is a mean over directions, and the single index and the reflectance follow from the mean electronic permittivity. The principal indices are listed lowest first, and the birefringence is their spread.", "Tensors have x along a and y in the plane of a and b, and a Born tensor is that of the atom at its site's listed position, with a row for each direction of the field. An element's sites are numbered in the structure's order.", "The structure's stability wasn't tested in HSE06.", "The values leave out spin–orbit coupling.", "The remaining notes are on the crystal's structure and ground state.", "With spin–orbit coupling a gap in r²SCAN is usually too narrow, so it needn't be nearer the real one than the gap without."], "caution": "Some of these results are doubtful; see the notes after them.", "structure": {"cell": {"a": 5.815, "b": 5.842, "c": 9.325, "alpha": 108.78, "beta": 93.94, "gamma": 92.45}, "sites": [["La", "1a", 0, 0, 0], ["La", "1a", 0.0092, 0.3597, 0.723], ["La", "1a", 0.0465, 0.6783, 0.3611], ["La", "1a", 0.5638, 0.4941, 0.0176], ["Bi", "1a", 0.4609, 0.8434, 0.7441], ["Bi", "1a", 0.6219, 0.0811, 0.3179], ["O", "1a", 0.1668, 0.598, 0.5796], ["O", "1a", 0.2702, 0.1703, 0.8591], ["O", "1a", 0.2928, 0.7077, 0.9003], ["O", "1a", 0.3832, 0.7468, 0.2599], ["O", "1a", 0.7608, 0.6578, 0.844], ["O", "1a", 0.7666, 0.1747, 0.8648], ["O", "1a", 0.8241, 0.8332, 0.1748], ["O", "1a", 0.837, 0.3302, 0.2028], ["O", "1a", 0.8519, 0.0498, 0.4926]], "relaxed_in": "r²SCAN", "starting_structure": "a calculated one from the Materials Project"}, "values": {"electronic_permittivity": 3.82, "refractive_index": 1.95, "principal_refractive_indices": [1.899, 1.954, 2.008], "birefringence": 0.109, "reflectance_below_the_gap": 0.104, "electronic_polarisability_Å3_per_formula_unit": 34.5, "electronic_permittivity_tensor": [[3.84, 0.12, 0.13], [0.12, 3.92, 0.01], [0.13, 0.01, 3.7]], "born_charges_e": [{"site": "La1", "mean": 3.85, "tensor": [[4.08, -0.11, -0.33], [-0.18, 3.64, -0.26], [-0.69, -0.21, 3.82]]}, {"site": "La2", "mean": 4.11, "tensor": [[3.77, 0.45, -0.26], [0.32, 4.71, -0.25], [-0.16, 0.15, 3.87]]}, {"site": "La3", "mean": 4.02, "tensor": [[4.07, -0.14, 0.36], [0.21, 3.82, -0.19], [0.48, -0.59, 4.17]]}, {"site": "La4", "mean": 3.94, "tensor": [[3.3, -0.33, 0.33], [-0.37, 4.38, 0.51], [0.36, 0.37, 4.15]]}, {"site": "Bi1", "mean": 3.68, "tensor": [[4.52, 0.28, 0.77], [0.27, 3.64, 0.47], [0.93, 0.51, 2.87]]}, {"site": "Bi2", "mean": 3.09, "tensor": [[3.03, 1.05, 0.04], [0.96, 3.55, -0.08], [0.03, -0.16, 2.7]]}, {"site": "O1", "mean": -2.67, "tensor": [[-2.22, -0.79, -0.67], [-0.72, -2.34, 0.57], [-1.12, 0.49, -3.44]]}, {"site": "O2", "mean": -2.52, "tensor": [[-2.81, 0.33, 0.17], [0.46, -3.02, -0.4], [-0.03, -0.07, -1.74]]}, {"site": "O3", "mean": -2.42, "tensor": [[-2.69, 0.22, 0.1], [0.13, -2.55, 0.45], [0.1, 0.32, -2.02]]}, {"site": "O4", "mean": -2.53, "tensor": [[-3.23, -1.38, 0.44], [-1.07, -2.47, -0.33], [0.64, -0.19, -1.89]]}, {"site": "O5", "mean": -2.58, "tensor": [[-3.0, 0.57, -0.18], [0.44, -2.79, 0.04], [0.11, -0.1, -1.96]]}, {"site": "O6", "mean": -2.74, "tensor": [[-2.87, -0.08, -0.24], [0.04, -3.16, 0], [-0.05, -0.01, -2.19]]}, {"site": "O7", "mean": -2.38, "tensor": [[-2.05, -0.02, 0.1], [-0.07, -2.38, -0.03], [0.37, -0.08, -2.7]]}, {"site": "O8", "mean": -2.61, "tensor": [[-2.04, -0.57, -0.08], [-0.85, -3.3, -0.11], [0.07, -0.31, -2.49]]}, {"site": "O9", "mean": -2.24, "tensor": [[-1.86, 0.53, -0.56], [0.43, -1.73, -0.39], [-1.05, -0.13, -3.14]]}]}, "ground_state": {"method": "r²SCAN", "program": "dft", "energy_above_hull_meV_per_atom": 96, "magnetic_order": "none"}, "notes_on_the_results": {"notes": ["The field's k-mesh was a little too coarse. So HSE06's response is corrected by two thirds of the change that r²SCAN shows from that mesh to a converged one, since HSE06's electronic permittivity changed by about that share in our tests. Uncorrected, the mean electronic permittivity is 3.78.", "The remaining notes are on the crystal's structure and ground state.", "The crystal's relaxation moved far from the starting structure.", "Without spin–orbit coupling, a wide gap in r²SCAN of an oxide of Bi is typically within about 10% of the measured edge of absorption."]}, "run_times": {"this_property": ["HSE06 single point (15 atoms, 12 k-points): 20 s on 16 vCPUs (AMD EPYC).", "HSE06 DFPT permittivity and Born charges with their ground state (15 atoms, 12 k-points): 9.9 min on 16 vCPUs (AMD EPYC).", "r²SCAN DFPT permittivity and Born charges with their ground state (15 atoms, 12 k-points): 42 s on 16 vCPUs (Intel Xeon).", "r²SCAN DFPT permittivity and Born charges with their ground state (15 atoms, 36 k-points, further k-points of its own for the field's response): 22 s on 16 vCPUs (AMD EPYC).", "Together these used 3.0 vCPU-hours."]}}